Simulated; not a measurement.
{"formula": "K3Ba2NpSe6", "space_group": "C2/m", "property": "orbital make-up of the electronic states", "method": {"name": "r²SCAN+rVV10, with Löwdin's projections of the states", "program": "our DFT code", "known_error": "In our tests on 61 crystals, our DFT code and VASP agreed within 0.05 eV on a centre and 1 point on a share nine times in ten, but another choice of orbitals often changes a share by 10 to 60% of itself, and typically moves a centre by 0.1 eV, or by 0.3 for an early metal's d and 0.7 for a metal's p."}, "notes": ["Our DFT code projects the states on free atoms' orbitals, made orthogonal by Löwdin's method, and our own script averages over energy, so counts and shares are approximate.", "A shell's centre is the mean energy of the middle 80% of its filled states, over all its element's atoms, and its marks are the means around their 10% and 90% points. Its count includes its share of the bonds, so a formally empty shell has one too.", "Energies are from the valence-band top, and states are counted down to −12 eV, or −17 for K 3p, Ba 5p, Np 6d and Se 4p. A shell may have gaps between its marks, so its centre is a mean and needn't be a level. Weight in a distant band can pull a mark far out, and the centre too.", "In reality the 5f states of Np are much changed by spin–orbit coupling and by correlation, which are left out, so their figures are only a rough guide.", "The shares of the highest filled and the lowest empty state are means over any states that are degenerate with them. Those within 0.3 eV can differ, since a flatter band nearby can outweigh that state.", "The rest of the states lies in shells that aren't named, such as most elements' outer s, or in no orbital, as between the atoms. Most metals' empty p shells aren't projected on, so their neighbours' counts and shares take in part of that weight.", "The empty d shell of Ba is projected on for the shares, and not for the counts.", "The d shells of Ba and Np are wide enough to take in part of the neighbours' states, so their weight in the filled states can be too high.", "These states are calculated without spin–orbit coupling, which would split Ba 5p and Se 4p.", "The remaining notes are on the crystal's structure and ground state.", "A partly filled 5f shell has several states in r²SCAN, and a calculation can end in one that is up to 0.1 eV per atom above the lowest, with another gap and another ranking of the magnetic orders.", "The ground state's moments on neptunium are the spins alone, without the orbital moments that spin–orbit coupling brings. The real moments on neptunium, and their order, may be quite different, or they may vanish.", "r²SCAN puts the filled 5f levels of neptunium too high and the empty ones too low, so the real gap may be much wider than r²SCAN's.", "With spin–orbit coupling a gap in r²SCAN+rVV10 is usually too narrow, so it needn't be nearer the real one than the gap without.", "r²SCAN+rVV10 can choose the wrong magnetic order, or give one to a crystal that really has none."], "caution": "The crystal's structure or ground state is in some doubt; see the notes after the results.", "structure": {"cell": {"a": 7.847, "b": 13.568, "c": 7.95, "beta": 109.48}, "sites": [["K", "2a", 0, 0, 0], ["K", "4g", 0, 0.3273, 0], ["Ba", "4h", 0, 0.1665, 0.5], ["Np", "2d", 0, 0.5, 0.5], ["Se", "4i", 0.2864, 0, 0.7159], ["Se", "8j", 0.2188, 0.3543, 0.7189]], "relaxed_in": "r²SCAN+rVV10", "starting_structure": "a calculated one from the Alexandria database"}, "values": {"filled_shells": {"K 3p": {"electrons_per_atom": 6.0, "centre_eV": -13.19, "lower_mark_eV": -13.3, "upper_mark_eV": -13.0}, "Ba 5p": {"electrons_per_atom": 6.0, "centre_eV": -12.12, "lower_mark_eV": -12.6, "upper_mark_eV": -10.9}, "Np 6d": {"electrons_per_atom": 2.5, "centre_eV": null, "lower_mark_eV": null, "upper_mark_eV": -1.6}, "Np 5f": {"electrons_per_atom": 3.9, "centre_eV": -0.93, "lower_mark_eV": -1.4, "upper_mark_eV": -0.2}, "Se 4p": {"electrons_per_atom": 5.0, "centre_eV": -1.28, "lower_mark_eV": -2.2, "upper_mark_eV": -0.5}}, "shares_within_0.3_eV_of_the_valence_band_top_percent": {"Se 4p": 60, "Np 5f": 35, "Ba 5d": 2, "the rest": 3}, "shares_within_0.3_eV_of_the_conduction_band_bottom_percent": {"Np 5f": 50, "Se 4p": 41, "Ba 5d": 4, "the rest": 5}, "shares_of_the_highest_filled_state_percent": {"Se 4p": 53, "Np 5f": 42, "Ba 5d": 3, "the rest": 2}, "shares_of_the_lowest_empty_state_percent": {"Np 5f": 55, "Se 4p": 34, "Ba 5d": 4, "the rest": 7}}, "ground_state": {"method": "r²SCAN+rVV10", "program": "our DFT code", "energy_above_hull_meV_per_atom": 42, "magnetic_order": "antiferromagnetic"}, "notes_on_the_results": {"notes": ["Part of Np 6d lies far down, among the s bands, which pull its lower mark down to −11.6 eV, and can pull its centre too, which comes out at −3.28 eV, so neither is given as a value.", "The highest energy at which K 3p holds most of the states is −13.07 eV, and the next band begins 0.30 eV above that. The highest energy at which Ba 5p holds most of the states is −11.97 eV, and the next band begins 0.10 eV above that.", "The remaining notes are on the crystal's structure and ground state.", "The ground state's band edges weren't searched for again with spin–orbit coupling, so its gap with that may be too wide."]}, "run_times": {"this_property": ["Our DFT code, r²SCAN+rVV10 single point with density of states, 2 runs (24 atoms, 48 k-points, 256-point k-mesh for the density of states, spin-polarised): 13 min each on 16 vCPUs (Intel Xeon).", "Of these, the runs added for the analysis of the shells (methods run: r²SCAN+rVV10) used 3.4 vCPU-hours.", "Of these, the runs added for the analysis of the band edges (methods run: r²SCAN+rVV10) used 3.4 vCPU-hours.", "A calculation may also rest on runs that weren't added for it."]}}